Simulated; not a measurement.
{"material": "amorphous Sr₀.₆Ta₀.₄O₁.₆ on Si", "family": "amorphous insulators on silicon, germanium and other cubic channels", "design": {"channel": "Si", "host": "Sr", "guest": "Ta", "share": 0.4, "nitrogen": 0}, "what": "one cell of amorphous Sr₀.₆Ta₀.₄O₁.₆", "formula": "Sr24Ta16O64", "method": "Quenched from the melt with the learned potential PET-MAD, which also gave the vibrations, and relaxed with its cell in r²SCAN (our DFT code). The gap with vibrations is from one snapshot, so its difference from the gap at rest is noisy. A gap is at Γ. It passes over one filled level for every 20 anions, and up to as many empty ones that are spread over fewer than ten atoms. The optical permittivity is from r²SCAN in VASP.", "check_against_measurements": {"summary": "This method failed its check, against internal photoemission from one group on 12 channels and photoemission from seven groups on silicon. Between channels, a change in the insulator's conduction edge over the channel's valence edge was 0.68 eV off (root mean square), where 0.5 was allowed and predicting no change gives 0.70. A change of insulator was 0.69 eV off for electrons, against 0.64, and 0.87 for holes, against 0.92. Without silica, both were about twice as far off as predicting no change. Against internal photoemission, the conduction edges of insulators other than silica lay 0.5 eV too low on silicon, on average, and 0.5 eV too high on germanium. Barriers for holes were 0.7 eV too high on average, and Al₂O₃'s and HfO₂'s on silicon 0.9 to 2.3 eV too high. Nine of the alloy channels weren't compared, SiGe among them. The channel's gap, which the barrier for electrons subtracts, is unchecked, as are the density, the permittivity and the bonds.", "properties": {}}, "caveats": ["By our own rule, a cell is partly crystallised if its cations' strongest Bragg peak is over half a perfect crystal's. Glassy ones have 0.15 to 0.4 of it, and some lie between.", "The hybrid's gaps of these glasses can miss those of real films by about 2 eV either way. Silica's is 9.9 eV against a measured 8.9 (Afanas'ev and Stesmans, 2000)."], "quench_ps": 13.8, "partly_crystallised": false, "density_g_cm3": 5.591, "optical_permittivity_zz": 3.194, "gap_ev": {"r2scan": 4.068, "hse06": 5.02, "dielectric_dependent_pbe0": 6.315, "dielectric_dependent_pbe0_with_vibrations": 6.203}, "cations": {"Sr": {"anions_around": 6.625, "median_bond_angstrom": 2.576}, "Ta": {"anions_around": 4.875, "median_bond_angstrom": 1.89}}, "largest_force_left_ev_angstrom": 0.058, "structure_from_learned_potential": {"lattice_angstrom": [[12.17, 0.0, 0.0], [0.0, 12.17, 0.0], [0.0, 0.0, 12.17]], "sites_fractional": [["O", 0.6727, 0.8381, 0.0098], ["Sr", 0.0656, 0.8695, 0.0016], ["Sr", 0.2523, 0.3216, 0.6054], ["O", 0.3816, 0.6274, 0.4893], ["Sr", 0.6373, 0.4317, 0.6213], ["O", 0.0356, 0.4622, 0.5712], ["O", 0.8548, 0.0464, 0.1949], ["Sr", 0.027, 0.019, 0.5662], ["O", 0.3929, 0.1037, 0.4299], ["O", 0.5873, 0.2128, 0.9878], ["Sr", 0.5088, 0.0182, 0.293], ["O", 0.2007, 0.9807, 0.4458], ["O", 0.4265, 0.3902, 0.7102], ["O", 0.5823, 0.3898, 0.1782], ["Ta", 0.9032, 0.3989, 0.5205], ["Sr", 0.6769, 0.8986, 0.5275], ["O", 0.8215, 0.3195, 0.6176], ["O", 0.3943, 0.1616, 0.6355], ["Sr", 0.1534, 0.8954, 0.2728], ["O", 0.2394, 0.5224, 0.6912], ["O", 0.2627, 0.2998, 0.4052], ["Sr", 0.5828, 0.7722, 0.8437], ["O", 0.8653, 0.9874, 0.4096], ["Ta", 0.2597, 0.4172, 0.0151], ["O", 0.85, 0.1394, 0.973], ["O", 0.1621, 0.746, 0.8686], ["O", 0.1149, 0.5266, 0.2998], ["O", 0.2602, 0.9072, 0.0743], ["O", 0.608, 0.22, 0.6594], ["O", 0.2615, 0.7259, 0.3154], ["Sr", 0.6916, 0.0312, 0.0292], ["Ta", 0.179, 0.7851, 0.7225], ["Ta", 0.5191, 0.1875, 0.5403], ["O", 0.5309, 0.8467, 0.6588], ["O", 0.9459, 0.2699, 0.1582], ["O", 0.3956, 0.8436, 0.873], ["O", 0.5058, 0.96, 0.0835], ["Ta", 0.4804, 0.721, 0.5843], ["O", 0.6117, 0.6745, 0.5235], ["Sr", 0.6892, 0.599, 0.3377], ["Ta", 0.3839, 0.9395, 0.9875], ["O", 0.4758, 0.8223, 0.2533], ["O", 0.3482, 0.4887, 0.1183], ["O", 0.483, 0.5944, 0.295], ["O", 0.6458, 0.1516, 0.2125], ["Ta", 0.3768, 0.5228, 0.7566], ["Sr", 0.7842, 0.2295, 0.7953], ["O", 0.7841, 0.7769, 0.3863], ["Ta", 0.5818, 0.7982, 0.1282], ["Sr", 0.3448, 0.9634, 0.5974], ["Sr", 0.5443, 0.5364, 0.0457], ["O", 0.1763, 0.1243, 0.273], ["Sr", 0.4079, 0.4035, 0.3048], ["Ta", 0.7872, 0.5097, 0.8416], ["O", 0.9275, 0.3013, 0.4061], ["Sr", 0.2771, 0.6826, 0.0284], ["O", 0.1458, 0.1712, 0.5347], ["O", 0.6133, 0.0836, 0.4649], ["Ta", 0.8351, 0.9417, 0.7818], ["Ta", 0.9355, 0.132, 0.0963], ["O", 0.1582, 0.932, 0.6979], ["O", 0.6639, 0.6739, 0.1609], ["O", 0.9355, 0.8338, 0.2002], ["O", 0.9108, 0.588, 0.9196], ["Ta", 0.5579, 0.2463, 0.1334], ["Sr", 0.1729, 0.6106, 0.4881], ["O", 0.4744, 0.7272, 0.0443], ["O", 0.9094, 0.5828, 0.1895], ["Sr", 0.4685, 0.221, 0.8229], ["O", 0.0719, 0.7068, 0.6455], ["O", 0.8852, 0.3861, 0.8714], ["Sr", 0.883, 0.6871, 0.552], ["Sr", 0.2456, 0.1543, 0.0782], ["Ta", 0.2389, 0.1354, 0.4129], ["Sr", 0.8271, 0.7116, 0.0374], ["Sr", 0.7857, 0.1678, 0.356], ["Sr", 0.0455, 0.5412, 0.7783], ["O", 0.819, 0.8492, 0.6587], ["O", 0.5207, 0.323, 0.4701], ["O", 0.152, 0.5058, 0.9503], ["O", 0.9095, 0.062, 0.7269], ["Sr", 0.9765, 0.4399, 0.041], ["O", 0.3737, 0.5327, 0.9075], ["O", 0.8988, 0.8713, 0.9023], ["Ta", 0.034, 0.6466, 0.2511], ["O", 0.4471, 0.8285, 0.4636], ["O", 0.8206, 0.558, 0.7002], ["O", 0.1645, 0.3357, 0.1035], ["O", 0.6878, 0.6078, 0.9199], ["Sr", 0.0909, 0.3282, 0.2918], ["O", 0.0665, 0.0613, 0.0622], ["O", 0.1115, 0.7196, 0.1388], ["O", 0.0263, 0.7208, 0.3873], ["O", 0.3132, 0.7589, 0.6535], ["Ta", 0.4069, 0.7155, 0.3492], ["O", 0.4178, 0.2119, 0.1819], ["O", 0.491, 0.6199, 0.7138], ["Ta", 0.8273, 0.8914, 0.2922], ["O", 0.8069, 0.5065, 0.4692], ["O", 0.3613, 0.0745, 0.9273], ["O", 0.6845, 0.9072, 0.2286], ["O", 0.6707, 0.4068, 0.8122], ["O", 0.3214, 0.3044, 0.9346], ["O", 0.6984, 0.9916, 0.8228]]}, "structure_after_r2scan": {"lattice_angstrom": [[12.162, -0.206, -0.081], [-0.206, 12.32, -0.034], [-0.081, -0.034, 11.94]], "sites_fractional": [["O", 0.6633, 0.8447, 0.9944], ["Sr", 0.0781, 0.872, 0.9767], ["Sr", 0.2149, 0.3261, 0.6093], ["O", 0.3782, 0.6139, 0.4645], ["Sr", 0.6399, 0.4363, 0.6045], ["O", 0.0522, 0.4555, 0.5745], ["O", 0.8533, 0.0386, 0.1918], ["Sr", 0.0465, 0.0005, 0.5848], ["O", 0.3956, 0.109, 0.4146], ["O", 0.5907, 0.216, 0.9714], ["Sr", 0.5124, 0.0256, 0.283], ["O", 0.2078, 0.9781, 0.4467], ["O", 0.4037, 0.3721, 0.704], ["O", 0.587, 0.393, 0.171], ["Ta", 0.9091, 0.4106, 0.5241], ["Sr", 0.6973, 0.9399, 0.5681], ["O", 0.8229, 0.3268, 0.616], ["O", 0.3927, 0.1428, 0.6255], ["Sr", 0.1467, 0.9052, 0.2617], ["O", 0.2383, 0.5248, 0.7043], ["O", 0.263, 0.299, 0.411], ["Sr", 0.567, 0.7495, 0.8421], ["O", 0.8506, 0.0085, 0.4224], ["Ta", 0.2534, 0.4021, 0.0168], ["O", 0.859, 0.1248, 0.9626], ["O", 0.173, 0.7278, 0.8816], ["O", 0.081, 0.5236, 0.2394], ["O", 0.2612, 0.8973, 0.0719], ["O", 0.6001, 0.2228, 0.6606], ["O", 0.257, 0.7207, 0.2866], ["Sr", 0.6875, 0.0364, 0.0156], ["Ta", 0.219, 0.7839, 0.7416], ["Ta", 0.5159, 0.188, 0.5342], ["O", 0.5586, 0.8168, 0.6503], ["O", 0.9408, 0.2545, 0.1651], ["O", 0.3702, 0.8371, 0.8399], ["O", 0.5034, 0.9636, 0.0725], ["Ta", 0.4866, 0.7008, 0.571], ["O", 0.6013, 0.6242, 0.5151], ["Sr", 0.7015, 0.6116, 0.3346], ["Ta", 0.3807, 0.9158, 0.9779], ["O", 0.4672, 0.829, 0.2443], ["O", 0.3371, 0.4703, 0.1308], ["O", 0.4785, 0.6013, 0.2646], ["O", 0.6519, 0.159, 0.1988], ["Ta", 0.3759, 0.5046, 0.7632], ["Sr", 0.7645, 0.2424, 0.7983], ["O", 0.7698, 0.7972, 0.4142], ["Ta", 0.577, 0.8115, 0.1224], ["Sr", 0.3595, 0.9489, 0.5798], ["Sr", 0.531, 0.546, 0.0604], ["O", 0.1766, 0.1227, 0.2738], ["Sr", 0.4156, 0.4045, 0.3137], ["Ta", 0.787, 0.5145, 0.8502], ["O", 0.928, 0.3225, 0.4009], ["Sr", 0.2501, 0.6632, 0.069], ["O", 0.1371, 0.1649, 0.5302], ["O", 0.6103, 0.0867, 0.4649], ["Ta", 0.8622, 0.9704, 0.7949], ["Ta", 0.9395, 0.1204, 0.0942], ["O", 0.1883, 0.926, 0.7173], ["O", 0.6528, 0.6881, 0.155], ["O", 0.94, 0.8398, 0.2552], ["O", 0.9111, 0.591, 0.9391], ["Ta", 0.5627, 0.2514, 0.1207], ["Sr", 0.1818, 0.6196, 0.5106], ["O", 0.4571, 0.7496, 0.0288], ["O", 0.8715, 0.6094, 0.21], ["Sr", 0.4499, 0.2068, 0.8149], ["O", 0.0957, 0.7186, 0.6625], ["O", 0.8579, 0.3877, 0.9024], ["Sr", 0.8933, 0.7005, 0.5666], ["Sr", 0.252, 0.1417, 0.0721], ["Ta", 0.2402, 0.1353, 0.4153], ["Sr", 0.8219, 0.7249, 0.0383], ["Sr", 0.7961, 0.1827, 0.3429], ["Sr", 0.0515, 0.5675, 0.7976], ["O", 0.8667, 0.8811, 0.6662], ["O", 0.5287, 0.3219, 0.4613], ["O", 0.1468, 0.4957, 0.9635], ["O", 0.9626, 0.0749, 0.7521], ["Sr", 0.9688, 0.4419, 0.0615], ["O", 0.3763, 0.5151, 0.918], ["O", 0.8937, 0.8864, 0.9212], ["Ta", 0.0119, 0.6553, 0.2529], ["O", 0.4554, 0.8106, 0.4553], ["O", 0.8484, 0.5631, 0.7137], ["O", 0.1585, 0.3131, 0.0991], ["O", 0.6853, 0.6096, 0.9236], ["Sr", 0.0958, 0.3266, 0.2908], ["O", 0.0695, 0.0477, 0.0725], ["O", 0.0753, 0.7366, 0.1324], ["O", 0.028, 0.6924, 0.4058], ["O", 0.325, 0.7472, 0.6326], ["Ta", 0.4019, 0.7111, 0.3315], ["O", 0.4252, 0.2091, 0.1704], ["O", 0.4822, 0.6054, 0.7089], ["Ta", 0.8174, 0.9034, 0.3116], ["O", 0.8193, 0.5207, 0.475], ["O", 0.3582, 0.0512, 0.9224], ["O", 0.6798, 0.909, 0.2247], ["O", 0.6672, 0.4228, 0.7968], ["O", 0.31, 0.292, 0.9292], ["O", 0.7202, 0.022, 0.787]]}, "run_times": ["r²SCAN and HSE06 on the channel's crystal in our DFT code (8 atoms): 26 s on 16 vCPUs (Intel Xeon).", "melt, quench and vibrations of the glass with PET-MAD, 6 runs (104 atoms): 2,223 to 2,954 s each on 4 vCPUs (AMD EPYC).", "r²SCAN relaxation of the glass in our DFT code, 6 runs (104 atoms): 167 to 684 s each on 16 vCPUs (AMD EPYC).", "levels of the glass in our DFT code, once with HSE06 and twice with dielectric-dependent PBE0, 6 runs (104 atoms): 292 to 450 s each on 16 vCPUs (AMD EPYC).", "melt and quench of the insulator on the channel with PET-MAD, 10 runs (208 atoms): 843 to 2,215 s each on 16 vCPUs (AMD EPYC, Intel Xeon).", "r²SCAN relaxation of the stack in our DFT code, 10 runs (208 atoms): 135 to 441 s each on 16 vCPUs (AMD EPYC, Intel Xeon)."]}